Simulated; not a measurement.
{"formula": "KTlReF6", "space_group": "P-31c", "property": "refractive index and optical absorption", "method": {"name": "r²SCAN by independent particles, moved to HSE06's gap, without excitons, local fields, phonons or spin–orbit coupling", "program": "dft", "known_error": "We have no test on magnets, and in our tests on 54 other crystals with direct gaps over 1.2 eV, it missed the refractive index measured below the gap by 3% on average."}, "notes": ["In a magnet one shift for all transitions is crude, and those within an ion's own shell, which colour many such crystals, are missing. With Tl, spin–orbit coupling could lower the edge by anything from almost nothing to about 1.2 eV, and no value from this spectrum is corrected for that. If p, d or f levels of Tl and Re form a band edge, spin–orbit coupling mixes them, which can brighten a weak or forbidden transition, though not one that parity forbids, and can shrink the spread between polarisations.", "Spin–orbit coupling, which is left out, may change the gap and this spectrum.", "The onsets share the error of HSE06's gap. In our one test on a magnet of a 4d or 5d metal HSE06's gap was about 2 eV wider than the measured one, and in 44 magnetic insulators of 3d metals it missed by 0.7 eV on average.", "The remaining notes are on the crystal's structure and ground state.", "With spin–orbit coupling a gap in r²SCAN is usually too narrow, so it needn't be nearer the real one than the gap without.", "The magnetic orders were compared without spin–orbit coupling, which is strong on Re, and can change which is lowest.", "r²SCAN can choose the wrong magnetic order, or give one to a crystal that really has none."], "caution": "The crystal's structure or ground state is in some doubt; see the notes after the results.", "values": {"refractive_index_at_long_wavelengths": 1.57, "electronic_permittivity": 2.48, "refractive_index_at_589_nm": 1.59, "refractive_index_at_589_nm_by_polarisation": {"across c": 1.6, "along c": 1.58}, "birefringence_at_long_wavelengths": 0.014, "birefringence_at_589_nm": 0.014, "abbe_number": 43, "onset_of_direct_absorption_at_1_per_μm_eV": 4.34, "onset_above_band_gap_eV": 0.71, "onset_of_direct_absorption_at_10_per_μm_eV": 6.49, "direct_absorption_at_589_nm_per_μm": 0, "efficiency_of_an_ideal_solar_cell_0.5_μm_thick_by_direct_absorption_percent": 0.0}, "structure": {"cell": {"a": 6.487, "c": 9.301}, "sites": [["K", "2c", "1/3", "2/3", 0.25], ["Tl", "2b", 0, 0, 0], ["Re", "2d", "2/3", "1/3", 0.25], ["F", "12i", 0.079, 0.4144, 0.6344]], "relaxed_in": "r²SCAN", "starting_structure": "a calculated one from the Alexandria database"}, "ground_state": {"method": "r²SCAN", "program": "dft", "energy_above_hull_meV_per_atom": 38, "magnetic_order": "ferromagnetic", "kind_of_order_is_decided_in_this_method": false}, "notes_on_the_results": {"notes": ["Every transition is moved up by 1.30 eV, which makes the least direct gap 4.22 eV, as in HSE06. The band gap in HSE06 is 3.63 eV, and without a phonon or the flip of a spin nothing is absorbed between the two.", "The transition across r²SCAN's least direct gap, at Γ, is weak: its Kane energy 2|p|²/m is 0.17 eV, as a mean over polarisations (0.25 across c and 0.00 along c). That is summed over the 4 transitions within about 0.03 eV of the lowest. The first transition at that point whose mean Kane energy is 1 eV or more lies 2.30 eV higher.", "Some polarisation reaches 1 per μm at 4.30 eV, and at 4.47 eV all of them do, a spread of 0.16 eV. By axis, it is first reached at 4.30 eV across c and 4.47 eV along c.", "Up to 11 eV, the mean ε₂, smoothed by 0.1 eV, has peaks of 0.21 at 4.5 eV, 1.1 at 6.7 eV, 0.87 at 7.3 eV and 4.9 at 8.5 eV.", "The remaining notes are on the crystal's structure and ground state.", "The magnetic order is undecided, since the lowest states are too close to rank with confidence.", "The gap depends on the order: in r²SCAN and on the same k-points, another state, with opposed spins and no net moment, has a gap that is 0.21 eV wider.", "Without a U, the gap in r²SCAN of a compound with moments on an open d shell can be several times too narrow."]}, "run_times": {"this_property": ["HSE06 single point with band energies (18 atoms, 24 k-points, bands at 1 k-point, spin-polarised): 46 s on 16 vCPUs (Intel Xeon).", "r²SCAN single point with independent-particle optics (18 atoms, 144 k-points, 159 bands, k·p interpolation between the k-points, spin-polarised): 35 s on 16 vCPUs (Intel Xeon).", "r²SCAN single point with independent-particle optics (18 atoms, 144 k-points, 1 k-point for the optics, 42 empty bands, spin-polarised): 24 s on 16 vCPUs (Intel Xeon).", "Together these used 28 vCPU-minutes."]}}